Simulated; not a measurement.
{"property": "capture of carriers at a defect's level", "host": "bixbyite Sc₂O₃", "formula": "Sc2O3", "space_group": "Ia-3", "defect": "a vacancy of Sc", "symbol": "v_Sc", "level": "(-2/-3)", "lies_on": "site 1 of Sc's 2 kinds (6 O at a mean 2.12 Å in the crystal)", "series": ["Capture at the levels of v_Sc in bixbyite Sc₂O₃", "Capture at the (-2/-3) level of v_Sc in bixbyite Sc₂O₃, alone and with a neighbouring defect", "Capture at the (-2/-3) level of defects on a site of Sc in bixbyite Sc₂O₃", "Capture at the (-2/-3) level of a vacancy on a cation's site, in several hosts"], "method": "Every value is calculated by DFT, and not measured, in our plane-wave PAW DFT code. Each is under its method's name: the screened hybrid HSE06; DD-r²SCAN, which is r²SCAN with a share of 1/ε∞ = 0.235 of unscreened exact exchange; the middle-range hybrid HISS; or plain r²SCAN, whose gap is too narrow. The cell has 160 sites, on r²SCAN's lattice, with one mean-value k-point and smooth cutoffs centred on 510 eV (HSE06 and HISS) and 540 eV (DD-r²SCAN and r²SCAN). Each charge's start came from a search of many sites, shapes and spins in r²SCAN and HSE06, on an earlier build. HSE06 relaxed those starts. To find two states that a downhill path joins, one charge's structure is then given the other charge and relaxed. Each method relaxed both states at those spins, and followed each along the line through the minima, with closed shells kept unpolarised. Lower electronic states were searched for at both minima's structures, and not at the other points. The points take a looser SCF tolerance than the default, which moved a test's energy by under 0.2 meV. Where the carrier leaves its orbital on the defect, the difference of the two curves is extended as a straight line. Levels have Kumagai and Oba's correction (Phys. Rev. B 89, 195205), and count from that method's own band edges. The ions beyond the cell are added, as a second vibration that a point charge displaces, to the relaxation energies, Huang–Rhys factors, light, barriers and cross-sections. Cross-sections follow Alkauskas, Yan and Van de Walle (Phys. Rev. B 90, 075202), on each method's anharmonic curves. All take HSE06's electron–phonon coupling with the bands within 26 meV of the edge, uncorrected for the cell's charge, and a point charge's Sommerfeld factor at HSE06's harmonic mean mass. That analysis is by our own code. There is no spin–orbit coupling, dispersion term, vibrational entropy or narrowing of the gap by vibrations.", "lab_check": {"result": "This kind missed most of the marks that were set before it was compared with measurements. Only its levels passed. The figures are HSE06's, mostly for Si, Ge and GaN, and no gate oxide or silicon nitride was checked.", "levels": "Passed in HSE06 and DD-r²SCAN, and missed in the other two. 55 of 57 were found, and missed by 0.13 eV on average (10% of the gap), and by up to 0.67. DD-r²SCAN's missed by 0.13, HISS's by 0.18 and r²SCAN's by 0.28. Differences within a host missed by 0.14 eV, which is 90% of their mean size, though those over 0.2 eV had the right sign in 93% of pairs. The only three in oxides (Ga₂O₃ and ZnO) were all about 0.4 eV too shallow (34 to 71% of their depth). HSE06's gaps of GaN and AlN are 8% too narrow, and the other hybrids' 5 to 16% too wide. Oxides' gaps may be further off.", "relaxation_energies": "Missed. 20 were too large by 0.17 eV on average (53% of the measured mean), as an offset and not a factor, and the other hybrids' were larger still. In GaN about 0.07 eV of that comes from how the measured ones are defined. Changes within a host were good to 28%, and those over 0.1 eV had the right sign in 96% of pairs. Ten phonon energies were 37% too low, largely as they leave out the ions beyond the cell.", "light": "Missed. All 16 energies were too low, by 0.45 eV on average (17%; DD-r²SCAN's missed by 12% and HISS's by 11%) and by up to 1.3 in ZnO, though changes over 0.2 eV within a host all had the right sign. Ten widths in GaN were within 11% on average, but their order was unreliable.", "cross_sections": "Missed badly. 30 of 44 got a value. The 16 that release under three times their relaxation energy were off by a median factor of 10, and by up to 10⁵. The other 14 were off by a median factor of about 6,000, and by up to 10¹⁰ or more, nearly all too low, as were all 7 at attractive centres.", "barriers": "Missed. The cross-sections' own had a value for only 11, which missed by 0.02 eV on average, or as much as their size. Of the 16 classical barriers on the curves, 8 were under 0.1 eV, and the rest were 0.12 to 2.3 eV. So a high barrier or a small cross-section here doesn't show that the real capture is slow."}, "known_error": "A random sample, of 69 levels of 25 defects, was repeated in HSE06 in a cell about twice as large, at one k-point. In gaps over 2 eV the levels moved by 0.3% of the gap on average, the relaxation energies by 1.5% of their mean and the barriers by 5% of theirs. In narrower gaps those were 1.3%, 7% and 27%, the last mostly in a few cases. Cross-sections typically moved under twofold, but at worst by over 10⁵ (in Ge). By the later, fuller set of those repeats, about one in nine distances between the minima, and one in seven Huang–Rhys factors, moved by 10% or more. Searching 26 crossings in all coordinates changed their barriers by about 20% of their mean, and lowered 5 by over 0.1 eV. In a small cell, VASP's HSE06 repeated 172 sums of the two relaxation energies to 0.3% of their mean in the wider gaps, and to 0.5% in the narrower. In one more it ended in another electronic state, and was 55% higher. A barrier that rests on an extended curve is rough. Searching 61 defects again, with three times the random moves, found a lower state at 7 of their 183 stable charges (4%).", "definitions": "Q is the mass-weighted distance along the straight line from the higher charge's minimum (x = 0) to the lower's (x = 1). A charge's relaxation energy is its energy at the other's structure above its own minimum. Its phonon energy is from the cell's curvature along Q about that minimum, and its Huang–Rhys factor counts the phonons in its relaxation. A barrier on the curves is the least classical energy at which the two states meet, with the carrier at its band's edge. Tunnelling or a crossing off the line can make a real activation energy far lower, and a repulsive centre's field adds to it. Marcus's is (released − λ)²/4λ, for the mean relaxation energy λ, where the two are within twofold. A capture is inverted if it releases more than the final charge's relaxation energy. Light's energies are vertical ones, between the level and that band's edge. They're given where they lie in the gap and both charges keep the carrier on the defect, and don't show that it glows. A width is at half height, for a Gaussian. It takes one vibration along the line for all those in the cell, and so is narrower than they would give wherever soft and stiff ones both take part. A cross-section is for direct capture by many phonons alone, into one final structure, and is the coefficient over √(3kT/m), with the density-of-states mass. It leaves out capture through excited or hydrogen-like states, other vibrations, Auger capture and light, so a real one can be far larger. The carrier is taken to be in its band, though many oxides trap holes by themselves. A host's atom between the sites, with an empty site beside it, has sometimes just swung aside by about 1 Å, with its bonds whole. A small v is a vacancy.", "notes_with_values_in_HSE06_unless_they_name_another_method": ["Some of these results are doubtful; see the notes after them."], "band_gap_eV": {"HSE06": 5.71, "DD-r²SCAN": 6.71, "HISS": 6.65, "r²SCAN": 4.44}, "level_above_valence_band_eV": {"HSE06": 1.48, "DD-r²SCAN": 2.09, "HISS": 2.11, "r²SCAN": 0.77}, "distance_between_the_minima_u½Å": {"HSE06": 1.91, "DD-r²SCAN": 1.95, "HISS": 2.0, "r²SCAN": 1.62}, "longest_move_of_an_atom_Å": {"HSE06": 0.16, "DD-r²SCAN": 0.16, "HISS": 0.16, "r²SCAN": 0.13}, "part_of_each_relaxation_energy_from_ions_beyond_the_cell_eV": 0.29, "states": [{"charge": -2, "net_spin_μB": 1, "structure_in_HSE06": "A 6-fold site of Sc is empty.", "relaxation_is_a_rough_one_from_an_extended_curve_in": "r²SCAN", "relaxation_energy_eV": {"HSE06": 1.02, "DD-r²SCAN": 1.27, "HISS": 1.43, "r²SCAN": 0.68}, "phonon_energy_meV": {"HSE06": 46, "DD-r²SCAN": 47, "HISS": 48, "r²SCAN": 40}, "Huang_Rhys_factor": {"HSE06": 19.0, "DD-r²SCAN": 24.0, "HISS": 27.0, "r²SCAN": 13.0}}, {"charge": -3, "net_spin_μB": 0, "structure_in_HSE06": "A 6-fold site of Sc is empty.", "relaxation_energy_eV": {"HSE06": 1.35, "DD-r²SCAN": 1.43, "HISS": 1.5, "r²SCAN": 1.07}, "phonon_energy_meV": {"HSE06": 52, "DD-r²SCAN": 53, "HISS": 53, "r²SCAN": 52}, "Huang_Rhys_factor": {"HSE06": 24.0, "DD-r²SCAN": 25.0, "HISS": 26.0, "r²SCAN": 18.0}}], "electron_capture": {"reaction": "v_Sc(-2) + e⁻ → v_Sc(-3)", "centre": "repulsive", "energy_released_eV": {"HSE06": 4.23, "DD-r²SCAN": 4.62, "HISS": 4.54, "r²SCAN": 3.67}, "Marcus's_barrier_eV": {"HSE06": 1.95, "DD-r²SCAN": 1.98, "HISS": 1.62, "r²SCAN": 2.23}, "emitted_light_eV": {"HSE06": 2.88, "DD-r²SCAN": 3.19, "HISS": 3.04, "r²SCAN": 2.6}, "its_width_at_0_K_eV": {"HSE06": 0.65, "DD-r²SCAN": 0.66, "HISS": 0.68, "r²SCAN": 0.62}, "absorbed_light_that_frees_the_carrier_eV": {"HSE06": 5.25, "DD-r²SCAN": 5.9, "HISS": 5.97}, "doubts_on_the_cross_section": "In HSE06 the capture releases over three times its relaxation energy, where one vibration gives far too little, and other routes usually take over.", "direct_multiphonon_cross_section_at_300_K_cm²": {"HSE06": "under 1e-24", "DD-r²SCAN": "under 1e-24", "HISS": "under 1e-24", "r²SCAN": "under 1e-24"}, "in_HSE06": {"coupling_eV_per_u½Å": 0.024, "coupling_taken_at": "v_Sc(-2)", "Sommerfeld_factor_at_300_K": 0.00013}}, "hole_capture": {"reaction": "v_Sc(-3) + h⁺ → v_Sc(-2)", "centre": "attractive", "energy_released_eV": {"HSE06": 1.48, "DD-r²SCAN": 2.09, "HISS": 2.11, "r²SCAN": 0.77}, "barrier_rests_on_an_extended_curve_in": "HSE06, DD-r²SCAN, HISS and r²SCAN", "barrier_on_the_curves_eV": {"HSE06": 0.03, "DD-r²SCAN": "0.1 to 0.2, by where the extension begins", "r²SCAN": 0.0}, "Marcus's_barrier_eV": {"HSE06": 0.02, "DD-r²SCAN": 0.1, "HISS": 0.07, "r²SCAN": 0.0}, "emitted_light_eV": {"HSE06": 0.46, "DD-r²SCAN": 0.82, "HISS": 0.68}, "absorbed_light_that_frees_the_carrier_eV": {"HSE06": 2.83, "DD-r²SCAN": 3.52, "HISS": 3.61, "r²SCAN": 1.84}, "doubts_on_the_cross_section": "The coupling along the line is very weak, as it is where symmetry forbids it, so other vibrations, or a band just past the edge, may carry the capture. An attractive centre often captures much faster through its hydrogen-like states.", "direct_multiphonon_cross_section_at_300_K_cm²": {"HSE06": 2.7e-15, "HISS": 6e-16, "r²SCAN": 4.5e-15}, "its_range_among_the_hybrids_in_decades": 0.7, "in_HSE06": {"coupling_eV_per_u½Å": 0.0024, "coupling_taken_at": "v_Sc(-2)", "Sommerfeld_factor_at_300_K": 40.0, "coefficient_at_300_K_cm³_per_s": 1.2e-08, "cross_section_cm²": {"150 K": 5e-15, "450 K": 2e-15}, "its_activation_energy_near_300_K_eV": -0.02}}, "agreement_between_methods": {"the_level_lies": {"in the gap's lower half": "HSE06, DD-r²SCAN, HISS and r²SCAN"}, "the_lower_barrier_on_the_curves_is": {"the hole's": "HSE06, HISS and r²SCAN"}, "the_electron's_capture_is": {"inverted": "HSE06, DD-r²SCAN, HISS and r²SCAN"}, "the_hole's_capture_is": {"inverted": "HSE06, DD-r²SCAN, HISS and r²SCAN"}, "range_of_λ_among_the_hybrids_as_percent_of_its_mean": 21}, "atoms_in_HSE06": {"orbital_that_takes_the_carrier": "By Löwdin's projections at x = 0.5 and one k-point, which can make like atoms differ, it has 67% on O1 (mostly p), 6% on O8 (mostly p) and 6% on O7 (mostly p), and 2% on the half of the atoms that is furthest from the defect.", "bonds_and_near_distances_that_change_most_Å_from_-2_to_-3": ["Sc1–O1 2.232 → 2.071", "Sc3–O1 2.127 → 1.971", "Sc2–O1 2.120 → 1.986", "Sc3–O11 2.092 → 2.212", "Sc2–O9 2.094 → 2.213", "Sc1–O10 2.049 → 2.143", "O3–O1 2.949 → 3.039", "O2–O1 3.638 → 3.725", "O4–O1 4.741 → 4.807"], "shortest_distances_between_a_vacancy's_neighbours_Å": ["O–O 2.95 → 3.04 (2.74 in the perfect crystal)", "O–O 3.02 → 3.04 (2.74 in the perfect crystal)", "O–O 3.02 → 3.04 (2.74 in the perfect crystal)", "O–O 3.02 → 3.04 (2.74 in the perfect crystal)", "O–O 3.04 → 3.04 (2.74 in the perfect crystal)", "O–O 3.04 → 3.04 (2.74 in the perfect crystal)"], "columns": "atom | place at x = 0, in Å from the defect's middle | move to x = 1, in Å | moments at x = 0 and 1, in μB | Bader charges likewise", "nearest_atoms": ["O2 | 1.41 -1.12 -1.55 | 0.00 -0.02 -0.02 | 0.00 0.00 | -1.37 -1.37", "O3 | 1.14 -1.54 1.43 | 0.00 -0.04 -0.01 | 0.02 0.00 | -1.36 -1.37", "O6 | -1.13 1.59 -1.41 | -0.01 -0.01 -0.01 | 0.00 0.00 | -1.37 -1.37", "Sc1 | -0.09 2.44 2.13 | 0.12 -0.04 -0.04 | 0.01 0.00 | 2.13 2.13", "Sc2 | 2.13 -0.13 2.51 | -0.04 0.10 -0.11 | 0.00 0.00 | 2.13 2.13", "Sc3 | 2.51 2.88 -0.05 | -0.06 -0.08 0.08 | 0.01 0.00 | 2.13 2.13", "O7 | 0.95 1.37 3.61 | -0.04 0.00 0.07 | 0.05 0.00 | -1.41 -1.43", "O8 | 1.31 3.93 1.38 | -0.01 0.13 -0.02 | 0.05 0.00 | -1.42 -1.43", "O9 | 1.37 -1.30 4.07 | -0.01 0.00 -0.01 | 0.00 0.00 | -1.43 -1.43", "O10 | -0.95 3.54 3.63 | 0.02 0.01 -0.01 | 0.00 0.00 | -1.43 -1.44", "O11 | 3.65 4.00 -1.40 | 0.00 -0.01 0.00 | 0.00 0.00 | -1.43 -1.44"]}, "curves_in_HSE06": {"columns": "x | Q in u½Å | the cell's energy in eV above its own minimum, of v_Sc(-2) | of v_Sc(-3). Brackets mark a point that the curve leaves out, as one charge's electrons are changing their state there or before it, and a dash one that wasn't obtained.", "points": ["-1.70 | -3.26 | 2.600 | 6.805", "-1.25 | -2.39 | 1.398 | 4.849", "-0.81 | -1.56 | 0.597 | 3.264", "-0.39 | -0.75 | 0.141 | 1.999", "0.00 | 0.00 | 0.000 | 1.068", "0.25 | 0.48 | 0.057 | 0.615", "0.50 | 0.96 | 0.224 | 0.281", "0.75 | 1.44 | 0.485 | 0.072", "1.00 | 1.91 | (0.733) | 0.000", "1.35 | 2.59 | (0.921) | 0.152", "1.69 | 3.24 | – | 0.616", "2.03 | 3.88 | – | 1.417", "2.37 | 4.53 | – | 2.621"]}, "host_crystal": {"primitive_cell_Å": ["4.9169 4.9169 4.9169", "4.9169 -4.9169 -4.9169", "-4.9169 4.9169 -4.9169"], "supercell_matrix": [[1, 2, 1], [-2, -1, -1], [-1, 0, 1]], "nearest_image_Å": 13.9, "means_over_directions_in_r²SCAN": {"optical_permittivity": 4.26, "static_permittivity": 15.6, "mean_longitudinal_optical_phonon_meV": 87}, "masses_of_one_band_and_valley_in_HSE06": {"electron": {"density_of_states": 1.1, "harmonic_mean": 1.1}, "hole": {"density_of_states": 6.8, "harmonic_mean": 1.6}}}, "notes_on_the_results": {"notes_with_values_in_HSE06_unless_they_name_another_method": ["v_Sc(-2) is never the lowest charge (a negative U), by at least 0.30 eV: 0 and -3 are equal at 1.78 eV from the valence band's edge, though their lowest states and its own aren't all on one kind of site.", "In HSE06 and DD-r²SCAN the carrier changes its orbital on the defect between the minima. The curves keep to one orbital, so barriers beyond that change are less sure."]}, "run_times": ["HSE06 relaxation and search for lower electronic states in our DFT code, 3 runs (159 atoms): 24 to 31 s each on one H100.", "HSE06 in our DFT code: both charges' relaxations, the points of both curves, and the searches for lower electronic states (159 atoms): 202 s on one H100.", "HSE06 relaxation of the perfect supercell, and band edges in the primitive cell, in our DFT code (160 atoms): 14 s on one H100.", "HSE06 electron–phonon couplings with the band edges in our DFT code (159 atoms): 167 s on one H100.", "DD-r²SCAN in our DFT code: both charges' relaxations, the points of both curves, and the searches for lower electronic states (159 atoms): 285 s on one H100.", "DD-r²SCAN relaxation of the perfect supercell, and band edges in the primitive cell, in our DFT code (160 atoms): 17 s on one H100.", "HISS in our DFT code: both charges' relaxations, the points of both curves, and the searches for lower electronic states (159 atoms): 289 s on one H100.", "HISS relaxation of the perfect supercell, and band edges in the primitive cell, in our DFT code (160 atoms): 27 s on one H100.", "r²SCAN in our DFT code: both charges' relaxations, the points of both curves, and the searches for lower electronic states (159 atoms): 572 s on 32 vCPUs (AMD EPYC).", "r²SCAN relaxation of the perfect supercell, and band edges in the primitive cell, in our DFT code (160 atoms): 42 s on 32 vCPUs (AMD EPYC)."]}